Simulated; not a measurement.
{"formula": "Hf3VP4", "space_group": "P3m1", "property": "magnetic ground state among collinear orders", "method": {"name": "r²SCAN", "program": "dft", "known_error": "On metals of V to Ni other than oxides and halides in our tests, it told rightly whether a magnet has a net moment or is an antiferromagnet in 82 of 96, made strong magnets' net moments 14% too large on average, and gave moments to 13 of 22 that have no magnetic order. Its competing phases and elements may have used any of our builds. Put on one zero, their energies agreed within 0.13 meV per atom in nine of ten, but about one magnetic run in fifty ended in another state."}, "notes": ["The moments are spins alone, and a site's is that within a sphere whose radius is about 0.4 of its atom's shortest bond.", "A label such as Hf1 counts that element's sites, in the structure's order.", "The values with spin–orbit coupling rest on a further run, with no atom moved and the spins started along c. All the others leave it out.", "Plain r²SCAN's moments in the antiferromagnetic metals that we tested were about right where the measured ones are large, but 1 to 2 μB too high where those are about 2 μB or less. Plain r²SCAN also gives moments, small or large, to many metals that have no magnetic order."], "caution": "Some of these results are doubtful; see the notes after them.", "structure": {"cell": {"a": 3.647, "c": 11.959}, "sites": [["Hf", "1a", 0, 0, 0], ["Hf", "1a", 0, 0, 0.2762], ["Hf", "1b", "1/3", "2/3", 0.5212], ["V", "1b", "1/3", "2/3", 0.7799], ["P", "1a", 0, 0, 0.6566], ["P", "1b", "1/3", "2/3", 0.1382], ["P", "1c", "2/3", "1/3", 0.3979], ["P", "1c", "2/3", "1/3", 0.8782]], "relaxed_in": "r²SCAN", "starting_structure": "a calculated one from the Open Quantum Materials Database"}, "values": {"magnetic_order": "antiferromagnetic", "kind_of_order_is_decided_in_this_method": true, "net_moment_μB_per_formula_unit": 0.0, "site_moments_μB": {"Hf1": [0.06, -0.06], "V": [1.6, -1.6]}, "with_spin_orbit": {"sizes_of_spin_moments_μB": {"V": 1.59}}, "without_it_on_the_same_k_points": {"sizes_of_spin_moments_μB": {"V": 1.59}}, "list_of_orders": [{"order": "the ground state's order (spins opposed in 2/3 of the V–V pairs at 3.65 Å, 2/3 at 6.33 Å and all at 11.95 Å)", "energy_meV_per_magnetic_atom": -81}, {"order": "spins opposed in 2/3 of the V–V pairs at 3.65 Å, 2/3 at 6.33 Å and half at 11.95 Å", "energy_meV_per_magnetic_atom": -79}, {"order": "spins opposed in 2/3 of the V–V pairs at 3.65 Å, 2/3 at 6.33 Å and none at 11.95 Å", "energy_meV_per_magnetic_atom": -79}, {"order": "spins opposed in 2/3 of the V–V pairs at 3.65 Å, 1/3 at 6.33 Å and none at 11.95 Å", "energy_meV_per_magnetic_atom": -39}, {"order": "parallel spins", "energy_meV_per_magnetic_atom": 0}]}, "ground_state": {"method": "r²SCAN", "program": "dft", "energy_above_hull_meV_per_atom": 35}, "notes_on_the_results": {"notes": ["By their coarse meshes of k-points, the list's energies can be several meV off.", "Spins are opposed in 2/3 of the V–V pairs at 3.65 Å. The spins form alternating (011) layers, 3.1 Å apart.", "This is the lowest state found from eight collinear starts. The list's distances and energies, per V, are from rougher runs with fewer k-points, on the structure relaxed from parallel spins. With the two compared states relaxed and with the full k-points, this state lies 107 meV per V below parallel spins. The list leaves out further states, from −27 up.", "In its magnetic order, a distortion strains the crystal by up to 0.7% and shifts atoms by up to 0.03 Å, which is averaged out in the structure that is given."]}}